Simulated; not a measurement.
{"formula": "Y2PSe", "space_group": "R-3m", "property": "relaxed structure and formation energy", "method": {"name": "r²SCAN", "program": "dft", "known_error": "On compounds other than oxides and halides in our tests, it missed measured formation enthalpies by 0.06 eV per atom and volumes by 1.6% on average. Its competing phases and elements may have used one too. Put on one zero, their energies agreed within 0.13 meV per atom in nine of ten, but about one magnetic run in fifty ended in another state."}, "notes": ["A learned potential took the relaxation's first steps, and DFT finished it. No distortion of lower symmetry was looked for, except any that an order of spins or orbitals brings, so the crystal may be unstable against one.", "The hull is built from a list of measured and predicted phases of these elements, in the same method. Most of those were relaxed by a learned potential and then loosely by DFT, which in a few left the potential's cell as it was.", "In our tests the cohesive energies of 22 transition metals missed by 0.4 eV per atom on average, and a compound carries its elements' errors in proportion.", "The states at the Fermi level are averaged over about 0.1 eV.", "The formation energy is relative to hcp Y (ferromagnetic in r²SCAN, unlike the real metal; the moments lower that metal by about 40 meV per Y atom), black P (measured enthalpies usually start from red P or else from white P, which lies higher) and trigonal Se.", "Our list of phases has no other structure of this formula, so none was compared."], "structure": {"cell": {"a": 4.024, "c": 20.064}, "sites": [["Y", "6c", 0, 0, 0.2572], ["P", "3a", 0, 0, 0], ["Se", "3b", 0, 0, 0.5]], "relaxed_in": "r²SCAN", "before_relaxation": {"source": "a calculated one from the Alexandria database", "space_group": "R-3m", "cell": {"a": 4.028, "c": 20.149}, "sites": [["Y", "6c", 0, 0, 0.2574], ["P", "3a", 0, 0, 0], ["Se", "3b", 0, 0, 0.5]]}}, "values": {"formation_energy_eV_per_atom": -2.048, "energy_above_hull_meV_per_atom": 0, "cohesive_energy_eV_per_atom": 5.59, "band_gap_eV": 0.0, "states_at_fermi_level_per_eV_per_atom": 0.33, "unenhanced_sommerfeld_coefficient_mJ_per_K2_per_mol_of_atoms": 0.78, "density_g_per_cm3": 5.09, "volume_Å3_per_atom": 23.45, "magnetic_order": "none", "dimensions_of_bonding": 3, "is_polar": false, "nearest_neighbours_Å": {"Y–P": 2.78, "Y–Se": 2.95}, "neighbours": {"Y": "3 P at 2.78 Å and 3 Se at 2.95 Å [YP₃Se₃ octahedron, angles 86 to 93°]", "P": "6 Y at 2.78 Å", "Se": "6 Y at 2.95 Å"}, "shortest_distances_of_other_pairs_Å": {"Y–Y": 3.84}, "lowest_mixture_of_other_formulas": [{"formula": "Y3PSe2", "space_group": "Immm", "share_of_atoms": 0.5, "formation_energy_eV_per_atom": -2.044, "structure_is_from": "Alexandria"}, {"formula": "Y3P2Se", "space_group": "P-3m1", "share_of_atoms": 0.5, "formation_energy_eV_per_atom": -2.01, "structure_is_from": "OQMD"}], "energy_above_that_mixture_meV_per_atom": -21}, "notes_on_the_results": {"notes": ["Through its 3 P and 3 Se, Y shares edges with 12 Y, and corners with 6 Y (Y–P/Se–Y 180°).", "The relaxed crystal is itself among the listed phases, one built by analogy with a form of Y₂PS.", "No lower state came from starting with parallel spins."]}, "run_times": {"relaxation_and_ground_state": ["The learned potential PET-MAD, first guess at the structure, which DFT may not use (4 atoms): 12 s on 4 vCPUs (AMD EPYC).", "r²SCAN single point, 4 runs (4 atoms): from 5 s (392 k-points, light settings) to 8 s (392 k-points, spin-polarised, light settings) on 4 vCPUs (AMD EPYC), summing to 27 s.", "r²SCAN relaxation (4 atoms, 500 k-points, 4 steps): 12 s on 4 vCPUs (AMD EPYC).", "r²SCAN relaxation (4 atoms, 2,704 k-points, 5 steps): 13 s on 16 vCPUs (AMD EPYC).", "r²SCAN single point with band energies (4 atoms, 500 k-points, bands at 213 k-points): 14 s on 4 vCPUs (AMD EPYC).", "Together these used 7.8 vCPU-minutes."]}}